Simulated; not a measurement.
{"formula": "Zr2VSe4", "space_group": "C2/m", "property": "band gap", "method": {"name": "HSE06, without phonons or spin–orbit coupling", "program": "dft", "known_error": "In our tests HSE06 left no gap in two magnets that are measured to have one of about 1 eV or more."}, "notes": ["The calculation keeps the crystal's symmetry, so it could miss a gap that needs orbitals or charges to order, or atoms to pair.", "The remaining notes are on the crystal's structure and ground state.", "Without a U, r²SCAN can turn an insulating sulfide or selenide with moments into a metal, as r²SCAN did GaV₄S₈ in our tests, though most such metals had no gap in HSE06 either.", "r²SCAN can give a metal moments that are too large, or that the real one lacks, and can choose the wrong order."], "caution": "The crystal's structure or ground state is in some doubt; see the notes after the results.", "values": {"band_gap_eV": 0.0}, "structure": {"cell": {"a": 14.197, "b": 3.689, "c": 6.52, "beta": 117.05}, "sites": [["Zr", "4i", 0.2541, 0, 0.2728], ["V", "2a", 0, 0, 0], ["Se", "4i", 0.1134, 0, 0.4432], ["Se", "4i", 0.3779, 0, 0.043]], "relaxed_in": "r²SCAN", "starting_structure": "a calculated one from the Alexandria database"}, "ground_state": {"method": "r²SCAN", "program": "dft", "energy_above_hull_meV_per_atom": 13, "band_gap_eV": 0.0, "magnetic_order": "antiferromagnetic"}, "notes_on_the_results": {"notes": ["The remaining notes are on the crystal's structure and ground state.", "In its magnetic order, a distortion shifts atoms by up to 0.01 Å, which is averaged out in the structure that is given."]}, "run_times": {"this_property": ["HSE06 single point with band energies, 2 runs (28 atoms, 18 k-points, bands at 13 k-points, spin-polarised): 2.1 to 2.5 min each on 32 vCPUs (AMD EPYC).", "PBEsol+U single point, 2 runs (28 atoms, 6 k-points, spin-polarised): 19 s each on 4 vCPUs (AMD EPYC).", "PBEsol+U search for the lowest filling of the orbitals (28 atoms, 6 k-points, spin-polarised, light settings): 1.8 min on 4 vCPUs (AMD EPYC).", "Together these used 2.6 vCPU-hours."]}}